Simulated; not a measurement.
{"formula": "BiInTe", "space_group": "Pnma", "property": "Seebeck coefficient against doping and temperature", "of": {"carriers": "electrons"}, "method": {"name": "Boltzmann equation at a constant relaxation time, on r²SCAN's bands with spin–orbit coupling and without rVV10", "program": "The DFT code and BoltzTraP2 26.3.1", "known_error": "In our tests on 18 doped crystals with gaps under 1 eV in r²SCAN, it missed 76 measured coefficients by 24 μV/K in the median, and nine in ten by under 100. Our checks add no k-points between the lines that a note describes, so a value can occasionally be off by several times what they show, above all where many bands cross near an edge, as in a supercell."}, "notes": ["The undoped values hang on the gap, and the coefficient above all on the assumption that electrons and holes have the same relaxation time. At 300 K they hold only for a perfect crystal, since a real one's defects can outnumber so few carriers.", "Each mass is that of one parabolic band with as many electrons and the same conductivity or Seebeck coefficient. Those are of the electrons alone, and count the undoped crystal's own among them.", "The values without an axis are for grains of all orientations side by side.", "While one sign of carrier conducts, the coefficient depends on how the relaxation time changes with energy, and not on its length. The second set of values has scattering in proportion to the density of states, which in doped crystals missed measurements by more, nearly always falling short, and sometimes had the wrong sign.", "Doping only moves the Fermi level in the static crystal's bands, which is crude at 10²¹ per cm³. Phonon drag and polarons are left out, and whether the crystal can be so doped or so heated isn't calculated.", "The remaining notes are on the crystal's structure and ground state.", "The ground state's two gaps alone don't show whether spin–orbit coupling has inverted the bands.", "Without spin–orbit coupling, the gap in r²SCAN+rVV10 of a compound of Pb, Bi or Po can be far wider than the real one, as it is in PbTe and Bi₂Te₃.", "With spin–orbit coupling a gap in r²SCAN+rVV10 is usually too narrow, unless the bands are inverted, so it needn't be nearer the real one than the gap without."], "caution": "Some of these results are doubtful; see the notes after them.", "values": {"net_doping_per_cm3": [1e+18, 1e+19, 1e+20, 1e+21], "seebeck_coefficient_microvolt_per_K": {"300 K": [-399, -209, -76, -35], "600 K": [-174, -280, -152, -63], "900 K": [-110, -174, -204, -86]}, "seebeck_coefficient_with_scattering_by_density_of_states_microvolt_per_K": {"300 K": [-346, -164, -17, -12], "600 K": [-230, -223, -66, -15], "900 K": [-143, -165, -110, -21]}, "seebeck_coefficient_by_axis_microvolt_per_K": {"a": {"300 K": [-403, -211, -63, -35], "600 K": [-235, -276, -130, -62], "900 K": [-192, -224, -186, -87]}, "b": {"300 K": [-390, -204, -100, -30], "600 K": [-69, -282, -184, -58], "900 K": [-8, -101, -224, -80]}, "c": {"300 K": [-402, -222, -101, -51], "600 K": [-187, -312, -181, -83], "900 K": [-134, -204, -238, -104]}}, "conductivity_over_relaxation_time_1e18_per_ohm_m_s": {"300 K": [0.13, 1.2, 9.4, 59], "600 K": [0.45, 1.1, 8.6, 57], "900 K": [1.8, 2.1, 7.8, 53]}, "conductivity_over_relaxation_time_by_axis_1e18_per_ohm_m_s": {"a": {"300 K": [0.25, 2.4, 18, 80], "600 K": [0.78, 2.1, 15, 77], "900 K": [2.8, 3.3, 13, 74]}, "b": {"300 K": [0.11, 1.0, 7.8, 79], "600 K": [0.47, 1.0, 8.5, 74], "900 K": [2.3, 2.5, 8.5, 68]}, "c": {"300 K": [0.021, 0.2, 2.0, 19], "600 K": [0.086, 0.22, 2.0, 19], "900 K": [0.42, 0.49, 2.0, 18]}}, "undoped_seebeck_coefficient_microvolt_per_K": {"300 K": -211, "600 K": -120, "900 K": -101}, "undoped_seebeck_coefficient_with_scattering_by_density_of_states_microvolt_per_K": {"300 K": -374, "600 K": -209, "900 K": -140}, "undoped_seebeck_coefficient_by_axis_microvolt_per_K": {"a": {"300 K": -260, "600 K": -198, "900 K": -188}, "b": {"300 K": -103, "600 K": 2, "900 K": 4}, "c": {"300 K": -265, "600 K": -127, "900 K": -124}}, "undoped_conductivity_over_relaxation_time_1e18_per_ohm_m_s": {"300 K": 0.0097, "600 K": 0.41, "900 K": 1.8}, "undoped_conductivity_over_relaxation_time_by_axis_1e18_per_ohm_m_s": {"a": {"300 K": 0.018, "600 K": 0.71, "900 K": 2.7}, "b": {"300 K": 0.0092, "600 K": 0.45, "900 K": 2.3}, "c": {"300 K": 0.0015, "600 K": 0.08, "900 K": 0.42}}, "undoped_carriers_of_each_sign_per_cm3": {"300 K": 5.2e+16, "600 K": 2.7e+18, "900 K": 1.4e+19}, "fermi_level_above_the_conduction_band_bottom_eV": {"300 K": [-0.05, 0.01, 0.14, 0.39], "600 K": [-0.11, -0.05, 0.11, 0.38], "900 K": [-0.11, -0.09, 0.06, 0.36]}, "conductivity_mass_in_electron_masses": {"300 K": [0.22, 0.23, 0.3, 0.48], "600 K": [0.28, 0.28, 0.33, 0.5], "900 K": [0.34, 0.34, 0.37, 0.53]}, "seebeck_mass_in_electron_masses": {"300 K": [0.49, 0.48, 0.57, 1.2], "600 K": [0.56, 0.56, 0.67, 1.1], "900 K": [0.69, 0.7, 0.77, 1.0]}, "highest_power_factor_over_relaxation_time_1e10_W_per_m_K2_s": {"300 K": 7.8, "600 K": 25, "900 K": 45}, "doping_at_that_power_factor_per_cm3": {"300 K": 8e+20, "600 K": 5e+20, "900 K": 5e+20}, "seebeck_coefficient_at_that_power_factor_microvolt_per_K": {"300 K": -40, "600 K": -87, "900 K": -123}, "with_a_coefficient_of_at_least_100_microvolt_per_K": {"highest_power_factor_over_relaxation_time_1e10_W_per_m_K2_s": {"300 K": 5.7, "600 K": 25}, "doping_at_that_power_factor_per_cm3": {"300 K": 2e+19, "600 K": 3e+20}, "seebeck_coefficient_at_that_power_factor_microvolt_per_K": {"300 K": -157, "600 K": -101}}, "gap_of_these_bands_eV": 0.29}, "structure": {"cell": {"a": 17.417, "b": 4.414, "c": 5.393}, "sites": [["Bi", "4c", 0.0322, 0.25, 0.1655], ["In", "4c", 0.1699, 0.25, 0.8651], ["Te", "4c", 0.3261, 0.25, 0.0216]], "relaxed_in": "r²SCAN+rVV10", "starting_structure": "a calculated one from the Open Quantum Materials Database"}, "ground_state": {"method": "r²SCAN+rVV10", "program": "dft", "energy_above_hull_meV_per_atom": 0, "magnetic_order": "none"}, "notes_on_the_results": {"notes": ["The undoped crystal's own electrons and holes change the coefficient by 10 μV/K or more up to 10¹⁹ per cm³ at 600 K and up to 10¹⁹ at 900 K, and the second set's often at heavier doping and lower temperature too. Those values hang on the gap, and on giving electrons and holes the same relaxation time. r²SCAN usually makes a gap too narrow. HSE06 gives these bands a gap of 0.37 eV.", "The bands have a gap of 0.29 eV, against a gap of 0.78 eV without spin–orbit coupling.", "The sums count the calculated bands' states within 1.2 eV of the band edges, with BoltzTraP2's limit on the Fermi function's argument (fd._FD_XMAX) set to 60. For the second set, our script finds the mean squared velocity at each energy in bins of 0.005 meV, on up to eight randomly shifted k-meshes.", "BoltzTraP2 interpolated the bands from 1,071 k-points that symmetry leaves distinct, and misses further points near the edges by about 4 meV. The crystal's lattice planes lie up to 17.4 Å apart, so each k-point near a band edge was put on a line of 16 across the zone, at right angles to those planes. As a check, the sums were repeated with lines of half as many, and with a Fourier series that is smoother from one line to the next, and on a coarser mesh of the interpolated bands, each time with other random shifts. That changes the given tables of Seebeck coefficients and conductivities by 2% or less, with a coefficient's size taken as at least 86 μV/K and at most 500.", "The highest power factor is sought among the dopings of 10¹⁷ to 10²¹ per cm³ that give the coefficient the carriers' own sign, and leave the Fermi level within 0.5 eV of the gap. At 300 and 600 K its coefficient is under 100 μV/K in size, so the carriers' own conduction of heat would leave a poor thermoelectric."]}, "run_times": {"this_property": ["r²SCAN single point, 2 runs (12 atoms): 11 s (24 k-points) and 23 s (112 k-points) on 4 vCPUs (AMD EPYC).", "r²SCAN single point with band energies (12 atoms, 60 k-points, bands at 84 k-points): 13 s on 16 vCPUs (Intel Xeon).", "r²SCAN single point with band energies (12 atoms, 60 k-points, bands at 11 k-points): 18 s on 4 vCPUs (AMD EPYC).", "r²SCAN+SOC single point with band energies, 8 runs (12 atoms, 50 k-points): from 29 s (bands at 32 k-points) to 8.6 min (bands at 189 k-points) on 16 vCPUs, summing to 26 min.", "BoltzTraP2, band interpolation and Boltzmann transport, 4 runs (12 atoms, 8 bands): from 21 s (731 irreducible k-points) to 30 s (1,071 irreducible k-points) on 4 vCPUs (Intel Xeon), summing to 1.7 min.", "Together these used 7.2 vCPU-hours."]}}